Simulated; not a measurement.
{"material": "rutile TiO₂ with 1 Al for Ti and 1 interstitial H in 8 formula units, in the lowest arrangement found, as a (101) film clamped to the lattice of SnO₂", "wanted": "its permittivity, soft modes and gap, as a capacitor's dielectric", "series": ["rutile TiO₂ with 1 Al for Ti in 8 formula units, made neutral, in the lowest arrangement found, as a (101) film clamped to the lattice of SnO₂: what makes it neutral changes", "rutile TiO₂ with 1 Al for Ti and 1 interstitial H in 8 formula units, in the lowest arrangement found, as a (hkl) film clamped to the lattice of SnO₂: the film's plane changes", "rutile TiO₂ with 1 Al for Ti and 1 interstitial H in 8 formula units, in the lowest arrangement found, as a (101) film clamped to the lattice of an electrode: the electrode changes"], "method": "Plane-wave PAW DFT in VASP 6.6.1 (a patched build, r10), at 0 K and without spin, in a neutral periodic cell, Ti₇AlHO₁₆. It has a cutoff of 600 eV, mostly the GW potentials, a correction for Pulay stress, and 16 k-points, moved a quarter of a step off Γ. The learned potential PET-MAD relaxed all 5 distinct arrangements of the added and missing atoms, and the film keeps the stress-free cell's. It then searched for distortions from 33 shaken starts, and PBEsol relaxed its lowest 3 minima and went on from the lowest. The arrangements had two searches, of which the second and longer favoured symmetric ones, and replaced the first only if PBEsol put it 3 meV per formula unit lower. Each functional relaxed the atoms and the lattice itself, and went on downhill wherever a vibration at Γ was unstable, alone or with a strain, whose stiffness was taken from the learned potential. So only distortions with this cell's period were tried. The film is a bulk cell with no surfaces, which can stretch and shear out of its plane. Its strain is counted from the stress-free cell's lattice in the same functional, with the shear that its dopants' order gives it, and is positive in tension. The electrode gives only its lattice, which is relaxed in that functional without spin. The misfit is between the two crystals' lattices, each averaged to its ideal phase's symmetry. Force constants are by central differences: along all 72 directions in PBEsol, and along the soft and polar ones (11 in r²SCAN+rVV10 and 16 in the LDA) in the others, with PBEsol's between the rest. Optical permittivities and Born charges are by perturbation theory, which VASP doesn't have for meta-GGAs. So each permittivity that is labelled r²SCAN+rVV10 has that functional's structure and forces, but PBEsol's optical part and Born charges on that structure. For fields of 1 MV/cm, the atoms are relaxed at fixed strain under the field's forces on their zero-field Born charges, with the symmetry that the field leaves. Gaps are on a finer mesh through Γ. A hybrid's is for the r²SCAN+rVV10 structure, as PBEsol's gap there plus the hybrid's change from it on a coarse mesh. The dielectric-dependent hybrid is PBE0 with its share of exact exchange set to 1 over PBEsol's mean optical permittivity there.", "definitions": "Permittivities are relative and at fixed strain, for one domain with classical ions at 0 K, and have no part from moving walls, hopping defects or carriers. a, b and c are the conventional axes of the ideal rutile structure, as this cell deforms them. Where it shears them, values along a, b and c are along the three perpendicular directions that lie nearest to them. A mean is a third of the trace. A numerical range is for every force constant being 0.1 eV/Å² stiffer or softer, and a permittivity is given as over a value where a direction that carries a dipole is too flat to resolve. The permittivity between two fields is the change in electric displacement over the change in field, each applied to the relaxed cell. An axis's soft mode is the lowest transverse vibration that gives at least a tenth of the ions' permittivity along it, or else the one that gives most. Where several give about a tenth, a slight change in the forces can change which that is. Even with no strain, a film's plane can split equal vibrations, and so their share. A negative frequency is an imaginary one. A polar distortion is one that allows a polarisation which the ions on their ideal sites wouldn't, and may be only a dopant's off-centring. Shifts are from the nearest ideal sites, less the anions' mean shift. Their polarisation has no part from the electrons, and includes that of the atoms that move around a dopant or vacancy, which isn't ferroelectricity. Space groups hold within 0.012 Å, and coordinations are Hoppe's effective ones. A cell's framework is the bonds of the cations on Ti's sites, up to 1.3 times each one's mean length. The cell counts as its phase while it keeps most of the ideal framework's bonds, gains few others, and keeps roughly its shape, so it may be tilted, distorted, or rebuilt around a dopant.", "known_errors": ["Against measurements, where the first method is judged by marks that were set beforehand. In these checks alone, a cell with any polar distortion counts as having a 1/ε of 0, since none of the measured crystals is ferroelectric.", "1/ε of rutile, anatase, SnO₂ and GeO₂ at room temperature, in r²SCAN+rVV10, PBEsol and the LDA: 7 values are off by a mean 27%, 31% and 21%, or with signs −23%, −31% and −19% (mark 20%). That misses.", "1/ε of rutile, titanates and BaZrO₃ under 50 K, in r²SCAN+rVV10, PBEsol and the LDA: 6 values are off by a mean 32%, 49% and 31%, or with signs −27%, −49% and −2.7% (mark 20%). That misses.", "1/ε between undoped oxides or their axes, in r²SCAN+rVV10, PBEsol and the LDA: 20 changes are off by 23%, 24% and 26% of their mean size (mark 50%); the sign is right in 20, 20 and 20 of 20 (mark 80%). That passes. Scored again afterwards, with each polar cell's own permittivity: 20 changes are off by 24%, 26% and 26% of their mean size; the sign is right in 20, 19 and 20 of 20.", "1/ε with doping or alloying, in rutile, perovskites and MgO, where Al in rutile has only a sign, in r²SCAN+rVV10, PBEsol and the LDA: 7 changes are off by 132%, 122% and 136% of their mean size (mark 50%); the sign is right in 8, 5 and 7 of 10 (mark 80%). That misses. Scored again afterwards, with each polar cell's own permittivity: 7 changes are off by 62%, 72% and 63% of their mean size; the sign is right in 8, 6 and 7 of 10.", "Anatase's soft mode under strain, with no measurement on strained rutile, in r²SCAN+rVV10, PBEsol and the LDA: 3 changes are off by 113%, 121% and 62% of their mean size (mark 50%); the sign is right in 3, 3 and 3 of 3 (mark 100%). That misses.", "SrTiO₃'s permittivity between ±1 MV/cm at room temperature, from a fit that is probably extrapolated, and which of two directions in rutile a field lowers more, in r²SCAN+rVV10, PBEsol and the LDA: 1 value is off by 39%, 54% and 17%, or with signs 39%, 54% and 17% (mark 30%); the sign is right in 1, 1 and 1 of 1 (mark 100%). That misses.", "Undoped oxides' soft modes at room temperature, in r²SCAN+rVV10, PBEsol and the LDA: 11 values are off by a mean 17%, 27% and 15%, or with signs −14%, −27% and −9% (mark 15%). That misses.", "Lattice constants from rutile to RuO₂, IrO₂ and SnO₂, in r²SCAN+rVV10, PBEsol and the LDA: 6 changes are off by 10%, 17% and 16% of their mean size (mark 20%); the sign is right in 6, 6 and 6 of 6 (mark 100%). That passes.", "Undoped oxides' lattice constants at room temperature, in r²SCAN+rVV10, PBEsol and the LDA: 12 values are off by a mean 0.2%, 0.3% and 1.2%, or with signs −0.2%, −0.3% and −1.2% (mark 0.5%). That passes.", "Undoped oxides' optical permittivity, which for the first method is PBEsol's on its structure, in r²SCAN+rVV10, PBEsol and the LDA: 7 values are off by a mean 15%, 16% and 15%, or with signs 15%, 16% and 15% (mark 10%). That misses.", "Undoped oxides' gaps, mostly optical ones, in HSE06, the dielectric-dependent hybrid, r²SCAN+rVV10, PBEsol and the LDA: 18 values are off by a mean 8%, 6%, 29%, 42% and 40%, or with signs −2.6%, 3.0%, −29%, −42% and −40% (mark 10%); 11 changes are off by 38%, 20%, 38%, 48% and 43% of their mean size (mark 50%); the sign is right in 10, 11, 10, 9 and 10 of 11 (mark 80%). That passes.", "Undoped rutile TiO₂ is much too soft here. Its permittivity in r²SCAN+rVV10 is about 270 along a and 440 along c, against a measured 90 and 167 at room temperature, and 115 and 251 at 4 K (Samara and Peercy). So it probably turns polar too readily with strain or dopants. In PBEsol even the stress-free crystal distorts, by its vibration at (½, ½, ¼), which the real one doesn't.", "A ferroelectric cell's permittivity is that of one frozen domain. So a dopant or strain that makes it more polar can lower it here, and yet raise it at room temperature, by bringing the Curie point nearer. No such permittivity has a check against measurements.", "A finer k-mesh moved a soft mode's force constant by up to 0.1 eV/Å² in rutile, anatase and SrTiO₃, which is about 3% of a permittivity of 100, and 30% of one of 1,000. Equivalent axes can differ by as much. Four cases were repeated whole on finer meshes, which moved their gaps by under 1%.", "In the first 63 repeats in Quantum ESPRESSO, with other potentials, PBEsol's 1/ε differed by a median 3%. Soft crystals differed more: KTaO₃'s permittivity was about 330 here and 2,500 there, and BaO's 109 and 75.", "A doped cell is one arrangement, and not an average over them. So the arrangement, and the cell's shape, can decide the sign of a change, and of a trend with the share.", "The learned potential slightly favours polar forms. Of the first 135 cells that were searched again from another seed, two ended lower, by 1 and 4 meV per formula unit. "], "doubts": ["Some of these results are doubtful; see the notes after them."], "static_permittivity_normal_to_the_film": {"r²SCAN+rVV10": 72.1, "LDA": 71.3}, "static_permittivity_along_a_b_c": {"r²SCAN+rVV10": [58.0, 66.6, 122], "LDA": [59.8, 62.2, 120]}, "mean_static_permittivity": {"r²SCAN+rVV10": 82.3, "LDA": 80.6}, "principal_static_permittivities": {"r²SCAN+rVV10": [35.8, 69.7, 141], "LDA": [40.7, 62.3, 139]}, "optical_permittivity_along_a_b_c": {"LDA": [5.92, 5.82, 7.28]}, "normal to the film": {"static_permittivity's_numerical_range": {"r²SCAN+rVV10": [69.2, 75.8], "LDA": [68.7, 74.3]}, "permittivity_between_fields_of_±1_MV_per_cm": {"r²SCAN+rVV10": 72.0, "LDA": 71.8}, "polarisation_gained_in_each_field_uC_per_cm2": {"r²SCAN+rVV10": [6.35, 6.22], "LDA": [6.4, 6.13]}, "energy_stored_in_each_field_J_per_cm3": {"r²SCAN+rVV10": [3.17, 3.1], "LDA": [3.22, 3.03]}}, "soft_mode_along_a_b_c_per_cm": {"r²SCAN+rVV10": [60, 60, 60], "LDA": [68, 97, 68]}, "its_share_of_the_ions'_permittivity": {"r²SCAN+rVV10": [0.35, 0.3, 0.28], "LDA": [0.29, 0.2, 0.23]}, "gap_eV": {"r²SCAN+rVV10": 2.66, "LDA": 2.27, "HSE06": 3.87, "dielectric-dependent hybrid": 3.77}, "dielectric-dependent_hybrid's_share_of_exact_exchange": 0.16, "space_group": {"r²SCAN+rVV10": "P1, whose arrangement is itself polar", "PBEsol": "P1, whose arrangement is itself polar", "LDA": "P1, whose arrangement is itself polar"}, "a_b_c_A": {"r²SCAN+rVV10": [4.81, 4.687, 2.918], "LDA": [4.793, 4.647, 2.889]}, "angles_deg": {"r²SCAN+rVV10": [89.5, 93.5, 89.0], "LDA": [89.5, 94.0, 89.1]}, "volume_per_formula_unit_A3": {"r²SCAN+rVV10": 32.83, "LDA": 32.09}, "mean_polar_shift_of_Ti_along_a_b_c_A": {"r²SCAN+rVV10": [-0.004, -0.116, -0.051], "LDA": [0.008, -0.11, -0.06]}, "polarisation_of_the_ions'_shifts_by_formal_charges_uC_per_cm2": {"r²SCAN+rVV10": 21.8, "LDA": 21.5}, "as_a_film": {"normal_along_a_b_c": [0.53, -0.01, 0.85], "electrode's_a_c_A": {"r²SCAN+rVV10": [4.747, 3.201], "LDA": [4.724, 3.192]}, "strain_of_a_c_that_sets_the_plane_percent": {"r²SCAN+rVV10": [3.68, 8.79], "LDA": [4.09, 9.56]}, "mean_stress_in_the_plane_GPa": {"r²SCAN+rVV10": 11.0, "LDA": 12.3}, "energy_over_the_stress-free_cell_meV_per_formula_unit": {"r²SCAN+rVV10": 117.3, "LDA": 140.6}}, "what_explains_them_in_r²SCAN+rVV10": {"by_element": {"Al": {"mean_bond_A": 1.932, "shortest_bond_A": 1.879, "coordination": 5.8, "largest_shift_A": 0.03}, "Ti": {"mean_bond_A": 1.941, "shortest_bond_A": 1.781, "coordination": 5.2, "largest_shift_A": 0.31}, "O": {"largest_shift_A": 0.2}, "H": {"mean_bond_A": 0.975, "shortest_bond_A": 0.975, "coordination": 1.0, "largest_shift_A": 0.16}}, "framework's_bonds": {"ideal": 48, "lost": 0, "new": 0}, "valence_edge": {"over_the_mean_potential_at_the_oxygen_cores_eV": 122.56, "elements'_shares": {"O": 0.96}}, "conduction_edge": {"over_the_mean_potential_at_the_oxygen_cores_eV": 125.23, "elements'_shares": {"Ti": 0.93, "O": 0.06}}}, "changes": {"from": "rutile TiO₂ with 1 Al for Ti and 1 interstitial H in 8 formula units, in the lowest arrangement found, stress-free", "1000 over the mean static permittivity": {"r²SCAN+rVV10": 1.9, "LDA": 4.0, "methods_agree_on_the_sign": "yes"}, "the gap, in eV": {"r²SCAN+rVV10": 0.15, "LDA": 0.12, "HSE06": 0.15, "dielectric-dependent hybrid": 0.28, "methods_agree_on_the_sign": "yes"}}, "r²SCAN+rVV10_structure": {"cell_A": [[4.835, 4.738, -0.276], [4.769, -4.636, -0.288], [-4.791, -0.095, -5.554]], "fractional_positions": {"Al": "0.3744 0.8729 0.7448", "Ti": "0.1139 0.6329 0.2636; 0.8747 0.4014 0.7590; 0.2319 0.2425 0.5041; 0.6264 0.1527 0.2636; 0.0477 0.0147 0.0031; 0.7217 0.7688 0.5058; 0.4697 0.4993 0.9947", "O": "0.3819 0.1758 0.7513; 0.3675 0.5606 0.7419; 0.0709 0.7579 0.5080; 0.4465 0.7491 0.5040; 0.1256 0.3141 0.2420; 0.1323 0.9322 0.2486; 0.1928 0.4908 0.9929; 0.8688 0.0650 0.7460; 0.8863 0.6806 0.7511; 0.5672 0.2552 0.5042; 0.9433 0.2413 0.4930; 0.6293 0.4249 0.2495; 0.3159 0.0030 0.9942; 0.6874 0.9633 0.9858; 0.6142 0.8080 0.2413; 0.8156 0.5168 0.0065", "H": "0.7221 0.8263 0.0009"}}, "notes_on_the_results": {"doubts": ["The dopants have one of several orientations to the film, the same at every strain. In the stress-free cell, PBEsol's permittivity is 144 normal to this plane, and 131 to 170 over the planes that are equivalent without dopants or distortions.", "Since the film keeps the shear of its dopants' order, lengths in its plane differ by up to 1.4% in r²SCAN+rVV10 from those of an unsheared film on that electrode, whose permittivity could differ by tens of percent.", "In r²SCAN+rVV10, PBEsol and the LDA the cell is polar, so its permittivity may be a frozen ferroelectric's, and far from that at room temperature."]}, "run_times": ["a search with the learned potential PET-MAD, 3 runs (12 to 25 atoms): 35 to 136 s each on 16 vCPUs (AMD EPYC, Intel Xeon).", "a search with the learned potential PET-MAD (25 atoms): 141 s on 32 vCPUs (AMD EPYC).", "PBEsol relaxation in VASP, 11 runs (12 to 25 atoms): 206 to 695 s each on 16 vCPUs (AMD EPYC, Intel Xeon).", "PBEsol forces on displaced atoms in VASP, 24 runs (25 atoms): 643 to 1,183 s each on 16 vCPUs (AMD EPYC, Intel Xeon).", "r²SCAN+rVV10 relaxation in VASP, 3 runs (12 to 25 atoms): 706 to 1,135 s each on 16 vCPUs (AMD EPYC).", "PBEsol permittivity and Born charges by perturbation theory in VASP, 3 runs (25 atoms): 965 to 1,006 s each on 16 vCPUs (AMD EPYC, Intel Xeon).", "r²SCAN+rVV10 forces on displaced atoms in VASP, 15 runs (25 atoms): 605 to 1,253 s each on 16 vCPUs (AMD EPYC, Intel Xeon).", "r²SCAN+rVV10 relaxation under constant forces in VASP, 4 runs (25 atoms): 809 to 1,666 s each on 16 vCPUs (AMD EPYC, Intel Xeon).", "r²SCAN+rVV10 levels on a fine mesh in VASP (25 atoms): 416 s on 16 vCPUs (AMD EPYC).", "PBEsol relaxation under constant forces in VASP, 2 runs (25 atoms): 450 to 500 s each on 16 vCPUs (AMD EPYC).", "PBEsol levels on a fine mesh in VASP, 3 runs (25 atoms): 139 to 255 s each on 16 vCPUs (AMD EPYC, Intel Xeon).", "LDA relaxation in VASP, 3 runs (12 to 25 atoms): 542 to 656 s each on 16 vCPUs (AMD EPYC).", "LDA forces on displaced atoms in VASP, 8 runs (25 atoms): 336 to 758 s each on 16 vCPUs (AMD EPYC, Intel Xeon).", "LDA permittivity and Born charges by perturbation theory in VASP (25 atoms): 1,075 s on 16 vCPUs (AMD EPYC).", "LDA relaxation under constant forces in VASP, 2 runs (25 atoms): 235 to 240 s each on 16 vCPUs (AMD EPYC).", "LDA levels on a fine mesh in VASP (25 atoms): 222 s on 16 vCPUs (AMD EPYC).", "HSE06 single point in VASP, 2 runs (25 atoms): 491 to 652 s each on 32 vCPUs (AMD EPYC, Intel Xeon).", "dielectric-dependent hybrid single point in VASP (25 atoms): 545 s on 32 vCPUs (AMD EPYC)."]}